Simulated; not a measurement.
{"formula": "Tl2Ba3I8", "space_group": "C2/m", "property": "relaxed structure and formation energy", "method": {"name": "r²SCAN+rVV10", "program": "our DFT code"}, "notes": ["The values with spin–orbit coupling rest on a further run, with no atom moved. All the others leave it out. In our tests on six compounds, our DFT code and VASP differed by 0.01 eV per atom on average in the coupling's effect on the formation energy.", "The hull is built from a list of measured and predicted phases of these elements, in the same method. Most of those were relaxed by a learned potential and then loosely by DFT, which in a few left the potential's cell as it was.", "Without spin–orbit coupling, which lowers free atoms of Tl, Pb, Bi and Po, the cohesive energy is too high.", "A label such as Ba1 counts that element's sites, in the structure's order.", "Our list of phases has no other structure of this formula, so none was compared.", "Without spin–orbit coupling, the gap in r²SCAN+rVV10 of a halide of Tl or Pb is typically about 10% too narrow.", "With spin–orbit coupling a gap in r²SCAN+rVV10 is usually too narrow, so it needn't be nearer the real one than the gap without."], "caution": "Some of these results are doubtful; see the notes after them.", "values": {"formation_energy_eV_per_atom": -1.567, "energy_above_hull_meV_per_atom": 107, "cohesive_energy_eV_per_atom": 3.34, "band_gap_eV": 3.29, "gap_is_direct": false, "least_direct_gap_eV": 3.49, "density_g_per_cm3": 4.62, "volume_Å3_per_atom": 50.74, "magnetic_order": "none", "formation_energy_with_spin_orbit_eV_per_atom": -1.529, "band_gap_with_spin_orbit_eV": 3.01, "least_direct_gap_with_spin_orbit_eV": 3.16, "dimensions_of_bonding": 3, "is_polar": false, "nearest_neighbours_Å": {"Tl–I": 3.32, "Ba–I": 3.4}, "neighbours": {"Tl": "6 I at 3.32 to 3.77 Å [TlI₆ octahedron, uneven bonds, angles 82 to 109°]", "Ba1": "6 I (4 at 3.41 and 2 at 3.43 Å) [BaI₆ octahedron, angles 86 to 94°]", "Ba2": "6 I (2 at 3.40, 2 at 3.44 and 2 at 3.51 Å) [BaI₆ octahedron, angles 84 to 96°]", "I1": "3 Ba (1 at 3.43 and 2 at 3.51 Å) and 1 Tl at 3.77 Å", "I2": "1 Tl at 3.32 Å and 2 Ba at 3.40 Å", "I3": "2 Ba at 3.41 and 3.44 Å and 2 Tl at 3.43 and 3.56 Å"}, "lowest_mixture_of_other_formulas": [{"formula": "BaI2", "space_group": "Pnma", "share_of_atoms": 0.692, "formation_energy_eV_per_atom": -2.096, "structure_is_from": "the Materials Project"}, {"formula": "TlI", "space_group": "Cmcm", "share_of_atoms": 0.308, "formation_energy_eV_per_atom": -0.724, "structure_is_from": "the Materials Project"}], "energy_above_that_mixture_meV_per_atom": 107}, "structure": {"cell": {"a": 14.975, "b": 10.245, "c": 8.599, "beta": 90.06}, "sites": [["Tl", "4i", 0.2841, 0, 0.9935], ["Ba", "2a", 0, 0, 0], ["Ba", "4h", 0, 0.2527, 0.5], ["I", "4i", 0.126, 0, 0.3339], ["I", "4i", 0.3716, 0, 0.6389], ["I", "8j", 0.1324, 0.2276, 0.8255]], "relaxed_in": "r²SCAN+rVV10", "before_relaxation": {"source": "a calculated one from the Alexandria database", "space_group": "C2/m", "cell": {"a": 16.559, "b": 10.285, "c": 8.907, "beta": 99.04}, "sites": [["Tl", "4i", 0.2893, 0, 0.9271], ["Ba", "2a", 0, 0, 0], ["Ba", "4h", 0, 0.2518, 0.5], ["I", "4i", 0.1114, 0, 0.3631], ["I", "4i", 0.3851, 0, 0.6186], ["I", "8j", 0.1233, 0.2277, 0.857]]}}, "notes_on_the_results": {"notes": ["DFT reaches this structure both by itself and after a learned potential has taken the relaxation's first steps. No distortion of lower symmetry was looked for, except any that an order of spins or orbitals brings, so the crystal may be unstable against one.", "The crystal's relaxation moved far from the starting structure.", "Through its 6 I, Tl shares a face with 1 Ba, edges with 2 Tl, and corners with 10 Ba. Through its 6 I, Ba1 shares faces with 2 Tl, edges with 4 Ba, and corners with 4 Tl. Through its 6 I, Ba2 shares edges with 4 Ba, and corners with 8 Tl.", "The formation energy is relative to hcp Tl, bcc Ba and solid I₂.", "No moments survive from a start with parallel spins.", "The band gap is indirect, from Γ to the zone-boundary point k = (1, 0, 0). The least direct gap lies at the zone-boundary point k = (1, 0, 0). Here k is in the reciprocal axes of the conventional cell."], "on_the_method": {"known_error": "On compounds with a large volume per atom in our tests, it missed measured formation enthalpies by 0.06 eV per atom and volumes by 1.7% on average. Its competing phases and elements may have used any of our builds. Put on one zero, their energies agreed within 0.13 meV per atom in nine of ten, but about one magnetic run in fifty ended in another state."}}, "run_times": {"relaxation_and_ground_state": ["The learned potential PET-MAD, first guess at the structure, which DFT may not use (13 atoms): 8 s on 4 vCPUs (AMD EPYC).", "Our DFT code, r²SCAN+rVV10 single point, 2 runs (13 atoms, 18 k-points, spin-polarised): 9 to 14 s each on 16 vCPUs (Intel Xeon).", "Our DFT code, r²SCAN+rVV10 single point (13 atoms, 12 k-points): 15 s on 4 vCPUs (Intel Xeon).", "Our DFT code, r²SCAN+rVV10 relaxation, 4 runs (13 atoms): from 7 s (12 k-points, 2 steps) to 23 s (18 k-points, 8 steps) on 16 vCPUs (Intel Xeon), summing to 56 s.", "Our DFT code, r²SCAN+rVV10 single point with band energies, 2 runs (13 atoms, 18 k-points): 15 s (bands at 11 k-points) and 23 s (bands at 44 k-points) on 16 vCPUs (Intel Xeon).", "Our DFT code, r²SCAN+rVV10+SOC single point with band energies, 2 runs (13 atoms, 12 k-points): 30 s (with a search for the band edges over many further k-points) and 32 s (bands at 10 k-points) on 16 vCPUs (Intel Xeon).", "Together these used 49 vCPU-minutes."]}}